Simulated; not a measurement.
{"formula": "NaNO2", "space_group": "Imm2", "property": "the optical frequencies, with the atoms that move in each", "method": {"name": "lattice dynamics at Γ, starting from the crystal as relaxed in optB88-vdW", "program": "VASP 6.6.1", "run_in": "optB88-vdW", "as_run": ["VASP calculated the vibrations at Γ from displacements in optB88-vdW, for the relaxed crystal."], "in_general": "The harmonic frequencies at the zone centre of the primitive cell are calculated in the ground state's own method and magnetic order, for a metal or an insulator. They leave out the longitudinal shift, anharmonicity and the rest of the zone, so they can't show that a crystal is stable. Against 15 or more crystals' measurements, r²SCAN's and HSE06's highest frequency was typically 2 or 3% off, more if soft. Our DFT code gives the force constants, or VASP the forces on displaced atoms, from which our own scripts take them. The scripts impose the crystal's symmetry and the acoustic sum rule, and find the modes."}, "notes": ["VASP calculated the vibrations at Γ from displacements in optB88-vdW, for the relaxed crystal."], "values": {"lowest_optical_vibration_at_Γ_in_cm⁻¹": 141, "highest_vibration_at_Γ_without_the_longitudinal_shift_in_cm⁻¹": 1297}, "structure": {"cell": {"a": 3.491, "b": 5.425, "c": 5.526}, "sites": [["Na", "2a", 0, 0, 0], ["N", "2a", 0, 0, 0.4631], ["O", "4d", 0, 0.1965, 0.588]], "relaxed_in": "optB88-vdW", "starting_structure": "a measured one from the Crystallography Open Database"}, "notes_on_the_results": {"notes": ["Optical vibrations at Γ in cm⁻¹, each with the element that has the largest share of its kinetic energy: 141 (100% O), 162 (66% O), 164 (59% Na), 213 (52% O), 216 (67% Na), 247 (47% O), 809 (83% O), 1169 (64% N), 1297 (53% N). In a polar crystal these are the transverse frequencies.", "Each element's frequency in cm⁻¹, if one of its atoms moved in every primitive cell, all in step, with the other atoms held, as a root mean square over sites and directions: Na 163, N 801 and O 567. That leaves out the forces between an atom and its own copies, the nearest 3.5 Å away, so an atom that moved alone could be far faster. The root mean square of all the frequencies at Γ, with the three acoustic ones as zero, is 572 cm⁻¹."]}, "run_times": {"this_calculation": ["VASP, optB88-vdW forces in one displaced cell for Γ phonons, 10 runs (4 atoms, 288 k-points): 25 to 48 s each on 16 vCPUs, summing to 5.8 min."]}}